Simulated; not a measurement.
{"formula": "InAlO3", "space_group": "P6_3/mmc", "property": "Seebeck coefficient against doping and temperature", "of": {"carriers": "electrons"}, "method": {"name": "Boltzmann equation at a constant relaxation time, on HSE06's bands with spin–orbit coupling, as our own script fitted them to its levels and r²SCAN's", "program": "The DFT code and BoltzTraP2 26.3.1", "known_error": "In our only tests with gaps over 1 eV in r²SCAN, on three oxides and TiCoSb, whose gaps reach 2.2 eV, it fell short of all 14 measured coefficients, typically by a third. Our checks add no k-points between the lines that a note describes, so a value can occasionally be off by several times what they show, above all where many bands cross near an edge, as in a supercell."}, "notes": ["Each mass is that of one parabolic band with as many electrons and the same conductivity or Seebeck coefficient.", "The values without an axis are for grains of all orientations side by side.", "While one sign of carrier conducts, the coefficient depends on how the relaxation time changes with energy, and not on its length. The second set of values has scattering in proportion to the density of states, which in doped crystals missed measurements by more, nearly always falling short, and sometimes had the wrong sign.", "The highest power factor is sought among the dopings of 10¹⁷ to 10²¹ per cm³ that give the coefficient the carriers' own sign, and leave the Fermi level within 0.5 eV of the gap.", "Doping only moves the Fermi level in the static crystal's bands, which is crude at 10²¹ per cm³. Phonon drag and polarons are left out, and whether the crystal can be so doped or so heated isn't calculated.", "The remaining notes are on the crystal's structure and ground state.", "The gap in r²SCAN is typically 20 to 30% too narrow, by our tests."], "caution": "Some of these results are doubtful; see the notes after them.", "structure": {"cell": {"a": 3.251, "c": 11.871}, "sites": [["In", "2a", 0, 0, 0], ["Al", "2c", "1/3", "2/3", 0.25], ["O", "2b", 0, 0, 0.25], ["O", "4f", "1/3", "2/3", 0.0917]], "relaxed_in": "r²SCAN", "starting_structure": "a calculated one from the Materials Project"}, "values": {"net_doping_per_cm3": [1e+18, 1e+19, 1e+20, 1e+21], "seebeck_coefficient_microvolt_per_K": {"300 K": [-339, -156, -43, null], "600 K": [-428, -236, -83, null], "900 K": [-482, -287, -117, null]}, "seebeck_coefficient_with_scattering_by_density_of_states_microvolt_per_K": {"300 K": [-295, -119, -26, null], "600 K": [-381, -192, -52, null], "900 K": [-433, -239, -78, null]}, "seebeck_coefficient_by_axis_microvolt_per_K": {"a": {"300 K": [-339, -156, -43, null], "600 K": [-429, -236, -83, null], "900 K": [-482, -287, -117, null]}, "c": {"300 K": [-338, -155, -43, null], "600 K": [-428, -235, -82, null], "900 K": [-481, -286, -116, null]}}, "conductivity_over_relaxation_time_1e18_per_ohm_m_s": {"300 K": [0.093, 0.92, 8.5, null], "600 K": [0.09, 0.9, 8.4, null], "900 K": [0.088, 0.87, 8.3, null]}, "conductivity_over_relaxation_time_by_axis_1e18_per_ohm_m_s": {"a": {"300 K": [0.095, 0.94, 8.8, null], "600 K": [0.093, 0.92, 8.7, null], "900 K": [0.09, 0.9, 8.6, null]}, "c": {"300 K": [0.088, 0.87, 8.0, null], "600 K": [0.085, 0.84, 7.9, null], "900 K": [0.083, 0.82, 7.7, null]}}, "fermi_level_above_the_conduction_band_bottom_eV": {"300 K": [-0.04, 0.04, 0.25, null], "600 K": [-0.13, 0.0, 0.24, null], "900 K": [-0.24, -0.05, 0.22, null]}, "conductivity_mass_in_electron_masses": {"300 K": [0.3, 0.31, 0.33, null], "600 K": [0.31, 0.31, 0.33, null], "900 K": [0.32, 0.32, 0.34, null]}, "seebeck_mass_in_electron_masses": {"300 K": [0.3, 0.3, 0.31, null], "600 K": [0.3, 0.3, 0.31, null], "900 K": [0.31, 0.31, 0.31, null]}, "highest_power_factor_over_relaxation_time_1e10_W_per_m_K2_s": {"300 K": 2.3, "600 K": 6.3, "900 K": 11}, "doping_at_that_power_factor_per_cm3": {"300 K": 1e+19, "600 K": 4e+19, "900 K": 8e+19}, "seebeck_coefficient_at_that_power_factor_microvolt_per_K": {"300 K": -132, "600 K": -132, "900 K": -134}, "gap_of_these_bands_eV": 4.06}, "ground_state": {"method": "r²SCAN", "program": "dft", "energy_above_hull_meV_per_atom": 32, "magnetic_order": "none"}, "notes_on_the_results": {"notes": ["The bands are r²SCAN's, corrected by a fit to HSE06's own levels at 46 k-points. Near the edges the fit misses a point that is left out of it by about 6 meV, on average.", "The bands have a gap of 4.06 eV, against a gap of 3.04 eV in r²SCAN with spin–orbit coupling.", "Within 0.3 eV of their bottom, the conduction bands have minima at Γ (one valley).", "The sums count the calculated bands' states within 1.2 eV of the band edges, with BoltzTraP2's limit on the Fermi function's argument (fd._FD_XMAX) set to 60. For the second set, our script finds the mean squared velocity at each energy in bins of 0.005 meV, on up to eight randomly shifted k-meshes.", "BoltzTraP2 interpolated the bands from 360 k-points that symmetry leaves distinct, and misses further points near the edges by about 1 meV. The crystal's lattice planes lie up to 11.9 Å apart, so each k-point near a band edge was put on a line of 16 across the zone, at right angles to those planes. As a check, the sums were repeated with lines of half as many, and with a Fourier series that is smoother from one line to the next, each time with other random shifts. That changes the given tables of Seebeck coefficients and conductivities by 3% or less, with a coefficient's size taken as at least 86 μV/K and at most 500.", "A null Seebeck coefficient at one doping is where the Fermi level would lie over 0.5 eV beyond the gap, which wasn't calculated.", "The remaining notes are on the crystal's structure and ground state.", "An estimate puts this formula's other structure higher. It rests on a stored DFT result in the DFT code's r²SCAN+rVV10, shifted by a fit to the scale of the DFT code's r²SCAN. Only the shift depends on a structure that a learned potential relaxed."]}, "run_times": {"this_property": ["r²SCAN+SOC single point with band energies, 4 runs (10 atoms, 98 k-points): from 8 s (bands at 57 k-points) to 22 s (bands at 116 k-points) on 16 vCPUs, summing to 65 s.", "r²SCAN+SOC single point with band energies, 2 runs (10 atoms, 98 k-points): 9 s (bands at 3 k-points) and 12 s (bands at 14 k-points) on 4 vCPUs (AMD EPYC).", "Gaussian-process model of a hybrid's correction to the bands, 3 runs: 1 s each on 4 vCPUs (Intel Xeon), summing to 3 s.", "HSE06+SOC single point with band energies, 2 runs (10 atoms, 72 k-points, light settings): 54 s (bands at 18 k-points) and 63 s (bands at 14 k-points) on 16 vCPUs (AMD EPYC).", "BoltzTraP2, band interpolation and Boltzmann transport, 3 runs (10 atoms, 8 bands): from 44 s (360 irreducible k-points) to 55 s (208 irreducible k-points) on 4 vCPUs (AMD EPYC), summing to 2.5 min.", "BoltzTraP2, band interpolation and search for valleys (10 atoms, 8 bands, 134 irreducible k-points): 8 s on 4 vCPUs (AMD EPYC).", "Together these used 61 vCPU-minutes."]}}